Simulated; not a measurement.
{"formula": "Ca6GaSb2", "space_group": "P-62m", "property": "plasma frequency and Fermi velocity", "method": {"name": "r²SCAN+rVV10", "program": "The DFT code and BoltzTraP2 26.3.1", "known_error": "In our tests on 28 metals, its plasma frequencies missed the measured ones by 13% in the median and were mostly too high, most of all in the magnets Fe and FeSn, at 1.7 and 2.6 times the measured."}, "notes": ["BoltzTraP2 interpolated the bands from 80 irreducible k-points. The sums over the Fermi surface are at 300 K, without spin–orbit coupling. The plasma frequency is Drude's, unscreened. All electrons are taken to have one mean free path λ, which isn't calculated. Correlations that make electrons heavier are left out.", "These are the figures of the magnetic order that is given, and can change much with that order."], "caution": "The crystal's structure or ground state is in some doubt; see the notes after the results.", "values": {"plasma_frequency_eV": 1.23, "rms_fermi_velocity_1e5_m_per_s": 2.68, "resistivity_times_mean_free_path_1e-16_ohm_m2": 101, "lowest_plasma_frequency_eV": 1.06, "highest_plasma_frequency_eV": 1.5, "resistivity_times_mean_free_path_along_best_axis_1e-16_ohm_m2": 70.2, "resistivity_times_mean_free_path_along_worst_axis_1e-16_ohm_m2": 128, "spin_polarisation_of_current_percent": 99}, "structure": {"cell": {"a": 8.19, "c": 4.722}, "sites": [["Ca", "3f", 0.4077, 0, 0], ["Ca", "3g", 0.7527, 0, 0.5], ["Ga", "1a", 0, 0, 0], ["Sb", "2d", "1/3", "2/3", 0.5]], "relaxed_in": "r²SCAN+rVV10", "starting_structure": "a calculated one from the Alexandria database"}, "ground_state": {"method": "r²SCAN+rVV10", "program": "dft", "energy_above_hull_meV_per_atom": 22, "magnetic_order": "ferromagnetic", "kind_of_order_is_decided_in_this_method": false}, "notes_on_the_results": {"notes": ["The plasma frequency is 1.06 eV in the ab plane and 1.50 along c, with a root mean square of 1.23.", "The resistivity times λ is 128 × 10⁻¹⁶ Ω m² in the ab plane and 70.2 along c, with a harmonic mean of 101.", "The mean plasma frequency is 1.22 eV for the majority spin and 0.06 eV for the minority spin, which add in squares. In these sums the two spins have 0.24 and 0.00 states per eV and atom. With one relaxation time, the current's spin polarisation is 99%, in favour of the majority spin.", "The remaining notes are on the crystal's structure and ground state.", "DFT often gives a metal weak moments that the real one lacks, so this one's may not be real."]}, "run_times": {"this_property": ["r²SCAN+rVV10 single point with band energies, 3 runs (9 atoms, 396 k-points, spin-polarised): from 28 s (bands at 42 k-points) to 57 s (bands at 320 k-points) on 16 vCPUs (AMD EPYC), summing to 1.9 min.", "BoltzTraP2, band interpolation and Boltzmann transport, 2 runs (9 atoms, 11 bands): 5 s (42 irreducible k-points) and 5 s (80 irreducible k-points) on 4 vCPUs (Intel Xeon).", "Together these used 31 vCPU-minutes."]}}